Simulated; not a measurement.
{"formula": "DyCu4Ag", "space_group": "F-43m", "property": "Bader charges", "method": {"name": "r²SCAN, with Bader's analysis of the density", "program": "our DFT code", "known_error": "In our tests on ten compounds of lanthanides with 4f in the core, our DFT code's charge on the lanthanide was 0.03 to 0.08 e higher than VASP's, and no other element's differed by more."}, "notes": ["A Bader charge is not an oxidation state: in a salt it's usually smaller, and in an alloy it also counts how the atoms share the space.", "Our own script averages the atoms' charges, and gives any maximum of the density on a bond between two like atoms of a non-metal or metalloid to those atoms.", "Electrons between the atoms, as in an electride, count as an atom's unless the density has a maximum there.", "The remaining notes are on the crystal's structure and ground state.", "Dy is calculated as trivalent, with its 4f electrons held in the core, so their moment and levels are left out. Its PAW file is pslibrary's, regenerated with an added f projector that was set by agreement with VASP."], "structure": {"cell": {"a": 7.068}, "sites": [["Dy", "4a", 0, 0, 0], ["Cu", "16e", 0.6239, 0.6239, 0.6239], ["Ag", "4c", 0.25, 0.25, 0.25]], "relaxed_in": "r²SCAN", "starting_structure": "a calculated one from the Materials Project"}, "values": {"mean_charges_e": {"Dy": 1.56, "Cu": -0.29, "Ag": -0.4}, "mean_basin_volumes_Å3": {"Dy": 15.2, "Cu": 13.6, "Ag": 18.8}}, "ground_state": {"method": "r²SCAN", "program": "our DFT code", "energy_above_hull_meV_per_atom": 0, "magnetic_order_without_4f_moments": "none"}, "run_times": {"this_property": ["Our DFT code, r²SCAN single point with Bader charges (6 atoms, 1,024 k-points): 17 s on 4 vCPUs (AMD EPYC)."]}}